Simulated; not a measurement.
{"formula": "Ag3BiTe4", "space_group": "C2/m", "property": "surface energy and work function", "of": {"face": "(1 0 0)", "termination": "half a plane of Ag, with Te at 0.12 Å beneath it as cut"}, "method": {"name": "r²SCAN+rVV10 on a slab", "program": "dft", "known_error": "In our r²SCAN tests, work functions were 0.2 eV too low on average and up to 0.7 (37 faces of 16 crystals), and five elements' mean surface energies within 21% of measurement; compounds' are untested."}, "notes": ["The surface stress is rough: in our test on one face of a metal, it went from 0.8 to 1.9 N/m with the mesh and the thickness.", "The cut leaves half of one plane on each side, and a face that ends in a whole plane can have very different values.", "The cut breaks 16.2 Ag–Te (2.76 to 3.36 Å) and 5.4 Bi–Te (3.08 Å) bonds per nm², for the two new faces together.", "The slab is bare and stoichiometric. A learned potential (PET-OMat) chose its cut and starting positions, from which r²SCAN+rVV10 relaxed it. A reconstruction may have been missed, and no other thickness was tried.", "The values leave out spin–orbit coupling."], "caution": "Some of these results are doubtful; see the notes after them.", "values": {"surface_energy_J_per_m2": 0.53, "work_function_eV": 5.0, "tensile_surface_stress_averaged_over_directions_N_per_m": 1.0, "outer_atoms_move_out_from_slab_middle_A": {"Ag": -1.44}}, "structure": {"cell": {"a": 11.751, "b": 8.453, "c": 4.378, "beta": 89.91}, "sites": [["Ag", "2a", 0, 0, 0], ["Ag", "4f", 0.25, 0.25, 0.5], ["Bi", "2b", 0, 0.5, 0], ["Te", "4h", 0, 0.2375, 0.5], ["Te", "4i", 0.24, 0, 0.9053]], "relaxed_in": "r²SCAN+rVV10", "starting_structure": "a calculated one from the Alexandria database", "slab": {"atoms": 24, "thickness_A": 17.6, "surface_cell": {"a": 4.38, "b": 8.45, "gamma": 90.0}}}, "ground_state": {"method": "r²SCAN+rVV10", "program": "dft", "energy_above_hull_meV_per_atom": 42, "magnetic_order": "none"}, "notes_on_the_results": {"notes": ["Relaxing forms new Te–Te bonds of 2.82 Å.", "It moves Ag atoms by up to 3.0 Å, so the values are of a face that has rearranged, and may no longer end as it was cut.", "Another cut of this face gives 0.47 J/m², as the mean of its two sides."]}, "run_times": {"this_property": ["The learned potential PET-OMat, first guess at the structure, which DFT may not use (8 atoms): 9 s on 4 vCPUs (Intel Xeon).", "The learned potential PET-OMat, screening and relaxations of candidate slabs, 3 runs (at most 112 atoms): from 96 s (1 face) to 3.8 min (13 faces) on 16 vCPUs, summing to 7.2 min.", "r²SCAN+rVV10 relaxation in a fixed cell (32 atoms, 25 k-points, cell with vacuum, 6 steps): 6 s on one H100 GPU.", "r²SCAN+rVV10 relaxation in a fixed cell (48 atoms, 15 k-points, cell with vacuum, 8 steps): 3.2 min on 16 vCPUs (AMD EPYC).", "r²SCAN+rVV10 single point, 5 runs: from 23 s (8 atoms, 1,092 k-points) to 2.1 min (48 atoms, 32 k-points, cell with vacuum) on 16 vCPUs (AMD EPYC), summing to 5.9 min.", "r²SCAN+rVV10 relaxation in a fixed cell, 4 runs (cell with vacuum): from 59 s (24 atoms, 45 k-points, 5 steps) to 2.4 min (48 atoms, 20 k-points, 6 steps) on 16 vCPUs (AMD EPYC), summing to 6.6 min.", "r²SCAN+rVV10 single point, 6 runs: from 25 s (8 atoms, 960 k-points) to 79 s (48 atoms, 35 k-points, cell with vacuum) on 16 vCPUs (AMD EPYC), summing to 5.5 min.", "Together these used 7.6 vCPU-hours and 6 s of an H100.", "These runs were for 6 cuts of its faces together."]}}